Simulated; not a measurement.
{"title": "GeCl₂(g) + H* → GeHCl₂*, at a surface Ge atom on H-covered Ge(110)", "sort": "insertion in a surface bond", "process": "epitaxy on Ge from the vapour, or its doping, pretreatment or contamination", "equation": "GeCl₂(g) + H* → GeHCl₂*", "surface": "H-covered Ge(110): unreconstructed. Each dangling bond bears H. The site is a surface Ge atom. In the equation, * marks a group on the surface.", "molecules": ["dichlorogermylene"], "series": [{"series": "insertion in a surface bond, as the reaction changes (crystal: Ge; face: (110); cover of the other sites: H; at a surface Ge atom)", "what_changes": "the reaction", "here": "GeCl₂(g) + H* → GeHCl₂*"}, {"series": "insertion in a surface bond, as the crystal changes (reaction: GeCl₂(g) + H* → GeHCl₂*; face: (110); cover of the other sites: H)", "what_changes": "the crystal", "here": "Ge, at a surface Ge atom"}, {"series": "insertion in a surface bond, as the face changes (reaction: GeCl₂(g) + H* → GeHCl₂*; crystal: Ge; cover of the other sites: H; at a surface Ge atom)", "what_changes": "the face", "here": "(110)"}], "method": {"slab": "The slab has 5 atomic layers, and was built at the bulk's r²SCAN+rVV10 lattice constants. Its lowest layer is held, as is the underside's ending of H. The top's reconstruction and cover were chosen, and weren't tested against others. For this record DFT relaxed all but the 24 held atoms of the slab's 84 (Ge₆₀H₂₄), in a periodic cell of 12.00 by 11.31 Å at 90° (1.36 nm²) that is 25 Å high.", "dft": "Plane-wave PAW DFT in our DFT code, with a cutoff of 510 eV (around which the plane waves fade out), a 2×2 mesh of k-points shifted from Γ by 0.5 and 0.5 of a step, Gaussian smearing of 0.02 eV and a dipole correction. Each gas is one molecule in a box, at the same cutoff. Structures were converged on r²SCAN+rVV10's own forces, to 0.03 eV/Å unless a doubt says otherwise, by our optimiser, in which a learned potential only chooses the next point. Each energy is then a single point with a search for lower electronic states, magnetic ones included. The values in HSE06-D3(BJ), rev-vdW-DF2, RPBE and ωB97M-V are such single points on r²SCAN+rVV10's structures, and not those methods' own minima or saddles. RPBE has no dispersion term, so can put a state that dispersion binds, as it does a large adsorbed molecule, far too high.", "search": "Paths were searched with the potential PET-MAD (PET-MAD-S 1.6, learned from r²SCAN without spin), with D3(BJ) added. From 1 choice of reacting atoms it relaxed 108 poses with the bonds half made, tried to climb from 15 of them to saddles, and drove the bonds from 10 other starts, and found 18 paths, repeats included. 3 of the lowest paths were then tried in DFT. The record gives one that runs downhill from the gas if there is one, and otherwise the lowest, preferring those without side reactions. Each saddle has a negative curvature in DFT, and was followed down on both sides. A lower path, or another reaction altogether, may exist. Any barrier between the gas and the path's start wasn't searched for in DFT.", "clusters": "A value “on a cluster” is the slab's in ωB97M-V, plus the named method's less ωB97M-V's on H10Cl2Ge5, which is cut from each structure around the reacting atoms, with H on its 7 cut bonds. A gas is its own cluster. Those runs are our DFT code's, all-electron and scalar-relativistic, with the functionals in x2c-TZVPPall with added diffuse functions, and with no counterpoise correction. CCSD(T) is on restricted Hartree–Fock orbitals, with a frozen core and frozen natural orbitals, in x2c-TZVPPall, and MP2 adds the step to x2c-QZVPPall with diffuse functions, without extrapolating. Whatever the cluster leaves out, such as most of a molecule's binding by dispersion, stays the hybrid's. As a test of the cut, the change from r²SCAN+rVV10 to ωB97M-V in the barrier differs by 0.02 eV between cluster and slab, or 2% of that value.", "zero_point_terms": "They are harmonic, from the vibrations of 10 atoms at and around the reacting bonds, with all the others held. Each is for r²SCAN+rVV10's own states, and needn't suit a method whose value is between others.", "warnings": "The optimiser's points go through the program's interface for dynamics, which can warn of a trajectory's energy whenever the search jumps to an unrelated structure. A real change of electronic state at a given structure shows against its single point, and is then listed as a doubt."}, "known_errors": ["This sort of step hasn't been checked against measurements. Where 17 of our saddles' energies from the gas were set against experiments, mostly for small molecules on silicon and metals, r²SCAN+rVV10 was off by 0.38 eV on average (70% of their mean size), and too low in 16. On the same structures the error was 0.30 eV (55%) in rev-vdW-DF2, 0.28 eV (51%) in RPBE.", "In 94 random steps of this kind, a second search with two to four times the tries found a path more than 0.1 eV lower, or one with no barrier, in 6, where barriers averaged 1.0 eV. Six slower ones hadn't ended, and neither search can find a mechanism that wasn't among its routes.", "On our structures, mostly of non-metals, VASP's single points repeated 133 of r²SCAN+rVV10's barriers to 0.008 eV on average (1% of their mean size), and 159 reaction energies to 0.012 eV (1%). A finer k-mesh moved such values by under 0.01 eV on average (under 1%), and by 0.17 eV at most.", "Energies are electronic ones, extrapolated to no smearing, with no zero-point, thermal or entropy terms and no spin–orbit coupling. They hold for this slab and coverage, and the slab's size wasn't varied for this case."], "reacting_bonds": {"site_and_mechanism": "the Ge atom enters the Ge–H bond", "bonds_to_form": ["Ge85–Ge8", "Ge85–H83"], "bonds_to_break": ["Ge8–H83"]}, "outcome": "One saddle was found on the path.", "values": [{"quantity": "barrier", "definition": "The energy of the saddle less that of the adsorbed complex. The path itself starts 0.09 eV above the latter, and no barrier between those two was calculated.", "eV": {"r²SCAN+rVV10": 1.17, "CCSD(T) on a cluster": 1.26, "HSE06-D3(BJ)": 1.21, "rev-vdW-DF2": 1.22, "RPBE": 1.34, "ωB97M-V": 1.31}, "agreement": "The slab's 4 methods with dispersion span 0.14 eV, or 12% of r²SCAN+rVV10's value.", "zero_point_term_to_add_eV": {"r²SCAN+rVV10": -0.03}}, {"quantity": "saddle's energy from the gas", "definition": "The energy of the saddle less that of the reactants apart. It's negative where the saddle lies below the gas's level.", "eV": {"r²SCAN+rVV10": 0.55, "CCSD(T) on a cluster": 0.78, "HSE06-D3(BJ)": 0.47, "rev-vdW-DF2": 0.65, "RPBE": 1.34, "ωB97M-V": 0.83}, "agreement": "The slab's 4 methods with dispersion agree on the sign, and span 0.36 eV, or 65% of r²SCAN+rVV10's value. RPBE, without dispersion, has the same sign as r²SCAN+rVV10.", "zero_point_term_to_add_eV": {"r²SCAN+rVV10": -0.02}}, {"quantity": "reverse barrier", "definition": "The energy of the saddle less that of the path's end.", "eV": {"r²SCAN+rVV10": 1.68, "CCSD(T) on a cluster": 1.87, "HSE06-D3(BJ)": 1.74, "rev-vdW-DF2": 1.45, "RPBE": 1.52, "ωB97M-V": 1.83}, "agreement": "The slab's 4 methods with dispersion span 0.38 eV, or 23% of r²SCAN+rVV10's value.", "zero_point_term_to_add_eV": {"r²SCAN+rVV10": -0.07}}, {"quantity": "adsorption energy", "definition": "The energy of the adsorbed complex less that of the reactants apart. It's negative where the gas binds, before it reacts. Only places near the reacting sites were searched.", "eV": {"r²SCAN+rVV10": -0.62, "CCSD(T) on a cluster": -0.48, "HSE06-D3(BJ)": -0.74, "rev-vdW-DF2": -0.57, "RPBE": 0.0, "ωB97M-V": -0.48}, "agreement": "The slab's 4 methods with dispersion agree on the sign, and span 0.26 eV, or 42% of r²SCAN+rVV10's value.", "zero_point_term_to_add_eV": {"r²SCAN+rVV10": 0.01}}, {"quantity": "reaction energy", "definition": "The energy of the path's end less that of the reactants apart. It's negative where the step releases energy. The product is the minimum in which this path ends, and may not be the lowest.", "eV": {"r²SCAN+rVV10": -1.13, "CCSD(T) on a cluster": -1.09, "HSE06-D3(BJ)": -1.27, "rev-vdW-DF2": -0.8, "RPBE": -0.18, "ωB97M-V": -1.0}, "agreement": "The slab's 4 methods with dispersion agree on the sign, and span 0.47 eV, or 42% of r²SCAN+rVV10's value. RPBE, without dispersion, has the same sign as r²SCAN+rVV10.", "zero_point_term_to_add_eV": {"r²SCAN+rVV10": 0.05}}], "rate_constants": {"about": "log₁₀ of rates in s⁻¹ over one saddle at one site, by harmonic transition-state theory. Each takes its method's energies, and r²SCAN+rVV10's quantum vibrations of the atoms that the zero-point terms cover, with those under 50 cm⁻¹ raised to that. The spread is that of the methods with dispersion. It isn't the whole error, since tunnelling, other paths, anharmonic motion and the other atoms' entropy are left out. None is given where a barrier is too low for the theory, or from a molecule that the method binds by under 3kT. They haven't been checked against measurements, and aren't rates of growth or etching.", "tables": [{"of": "From the gas over the saddle. It's for a free site and an ideal gas at 1 Torr, and holds while adsorbed molecules mostly desorb again. None is given where they would mostly fill the site.", "rates": [{"celsius": 300, "log10_per_second": {"r²SCAN+rVV10": -4.0, "CCSD(T) on a cluster": -6.1, "HSE06-D3(BJ)": -3.3, "rev-vdW-DF2": -4.9, "RPBE": -11.0, "ωB97M-V": -6.5}, "spread_in_decades": 3.2}, {"celsius": 400, "log10_per_second": {"r²SCAN+rVV10": -3.2, "CCSD(T) on a cluster": -5.0, "HSE06-D3(BJ)": -2.6, "rev-vdW-DF2": -4.0, "RPBE": -9.1, "ωB97M-V": -5.3}, "spread_in_decades": 2.7}, {"celsius": 500, "log10_per_second": {"r²SCAN+rVV10": -2.6, "CCSD(T) on a cluster": -4.1, "HSE06-D3(BJ)": -2.1, "rev-vdW-DF2": -3.2, "RPBE": -7.7, "ωB97M-V": -4.4}, "spread_in_decades": 2.3}]}, {"of": "From the adsorbed complex over the saddle. The molecule can desorb instead, so this doesn't rank gases by how readily they react.", "rates": [{"celsius": 300, "log10_per_second": {"r²SCAN+rVV10": 2.3, "CCSD(T) on a cluster": 1.5, "HSE06-D3(BJ)": 1.9, "rev-vdW-DF2": 1.9, "RPBE": null, "ωB97M-V": 1.1}, "spread_in_decades": 1.2}, {"celsius": 400, "log10_per_second": {"r²SCAN+rVV10": 3.8, "CCSD(T) on a cluster": 3.1, "HSE06-D3(BJ)": 3.5, "rev-vdW-DF2": 3.5, "RPBE": null, "ωB97M-V": 2.8}, "spread_in_decades": 1.0}, {"celsius": 500, "log10_per_second": {"r²SCAN+rVV10": 4.9, "CCSD(T) on a cluster": 4.3, "HSE06-D3(BJ)": 4.7, "rev-vdW-DF2": 4.6, "RPBE": null, "ωB97M-V": 4.0}, "spread_in_decades": 0.9}]}, {"of": "Backwards from the path's end over the saddle.", "rates": [{"celsius": 300, "log10_per_second": {"r²SCAN+rVV10": -1.3, "CCSD(T) on a cluster": -3.0, "HSE06-D3(BJ)": -1.9, "rev-vdW-DF2": 0.7, "RPBE": 0.1, "ωB97M-V": -2.7}, "spread_in_decades": 3.7}, {"celsius": 400, "log10_per_second": {"r²SCAN+rVV10": 0.9, "CCSD(T) on a cluster": -0.6, "HSE06-D3(BJ)": 0.4, "rev-vdW-DF2": 2.6, "RPBE": 2.0, "ωB97M-V": -0.3}, "spread_in_decades": 3.2}, {"celsius": 500, "log10_per_second": {"r²SCAN+rVV10": 2.4, "CCSD(T) on a cluster": 1.2, "HSE06-D3(BJ)": 2.0, "rev-vdW-DF2": 3.9, "RPBE": 3.5, "ωB97M-V": 1.4}, "spread_in_decades": 2.7}]}]}, "states": {"about": "All of these are r²SCAN+rVV10's, unless a key names another method. An atom's number is its place in the cell, and a bonded neighbour is any atom within about 1.3 times the sum of the covalent radii, which at a saddle can be a mere contact. Energies count from the surface before the step, with any arriving gas far away. An imaginary wavenumber is from DFT's curvature along a direction that the optimiser's model gave, so its size is a lower limit. Stiff vibrations are the harmonic ones above 1300 cm⁻¹, of the atoms around the reacting bonds alone. Bader's charges are left out where their basins were doubtful, and on a slab with covalent bonds between like atoms, where their signs can mislead. Löwdin's are on another scale, and are too positive by the electrons that their orbitals miss, as their mean shows. A slab's gap and edges are those of the whole thin slab at its k-points, surface states and underside included, so they aren't the material's own. Those points omit Γ, so they can overstate even the slab's gap, and serve only to compare states. Where a molecule has no bound empty level, its LUMO is a state of its box. The dipole is the whole cell's, and is positive where its positive end is on top.", "in_order": [{"state": "the surface before the step", "is": "a minimum", "lengths_Å": {"Ge8–H83": 1.54}, "stiff_vibrations_per_cm": [2039, 2040, 2045], "bonded_neighbours_Å": {"Ge8": "H83 1.54, Ge5 2.43, Ge4 2.43, Ge20 2.44", "H83": "Ge8 1.54"}, "loewdin_charges_e": {"Ge8": 0.09, "H83": -0.02, "mean of all atoms": 0.03}, "gap_eV": {"r²SCAN+rVV10": 2.12, "HSE06-D3(BJ)": 2.48}, "band_edges_from_the_vacuum_eV": {"r²SCAN+rVV10": {"highest_filled": -4.96, "lowest_empty": -2.84}, "HSE06-D3(BJ)": {"highest_filled": -5.13, "lowest_empty": -2.65}}, "dipole_e_Å": 0.01}, {"state": "the arriving gas", "is": "a molecule of GeCl₂", "bonded_neighbours_Å": {"Ge85": "Cl86 2.18, Cl87 2.18"}, "loewdin_charges_e": {"Ge85": 0.61, "mean of all atoms": 0.05}, "homo_lumo_gap_eV": {"r²SCAN+rVV10": 3.62, "HSE06-D3(BJ)": 4.37}}, {"state": "the adsorbed complex", "is": "a minimum off the path, the lowest that was found with the gas whole, which may lie at another site", "energy_eV": -0.62, "lengths_Å": {"Ge85–H83": 1.9, "Ge85–Ge8": 3.43}, "stiff_vibrations_per_cm": [1647, 2072, 2074], "bonded_neighbours_Å": {"Ge8": "H83 1.62, Ge4 2.43, Ge20 2.43, Ge5 2.43", "H83": "Ge8 1.62, Ge85 1.90", "Ge85": "H83 1.90, Cl87 2.22, Cl86 2.22"}, "loewdin_charges_e": {"Ge8": 0.18, "H83": -0.07, "Ge85": 0.52, "mean of all atoms": 0.03}, "gap_eV": {"r²SCAN+rVV10": 1.84, "HSE06-D3(BJ)": 2.24}, "dipole_e_Å": -0.46}, {"state": "the path's start", "is": "a minimum", "energy_eV": -0.53, "lengths_Å": {"Ge85–Ge8": 3.42, "Ge85–H83": 2.0, "Ge8–H83": 1.61}}, {"state": "the saddle", "is": "a saddle", "energy_eV": 0.55, "lengths_Å": {"Ge85–Ge8": 2.57, "Ge85–H83": 1.7, "Ge8–H83": 2.11}, "angles_deg": {"H83–Ge8–Ge85": 41, "Ge8–H83–Ge85": 84}, "imaginary_wavenumber_per_cm": 299, "stiff_vibrations_per_cm": [1456, 2051, 2078], "bonded_neighbours_Å": {"Ge8": "Ge5 2.44, Ge4 2.45, Ge20 2.46, Ge85 2.57", "H83": "Ge85 1.70", "Ge85": "H83 1.70, Cl87 2.20, Cl86 2.20, Ge8 2.57"}, "loewdin_charges_e": {"Ge8": 0.17, "H83": -0.08, "Ge85": 0.41, "mean of all atoms": 0.03}, "gap_eV": {"r²SCAN+rVV10": 1.35, "HSE06-D3(BJ)": 1.75}, "dipole_e_Å": -0.58}, {"state": "the path's end", "is": "a minimum", "energy_eV": -1.13, "lengths_Å": {"Ge85–Ge8": 2.45, "Ge85–H83": 1.53, "Ge8–H83": 3.53}, "stiff_vibrations_per_cm": [2059, 2061, 2111], "bonded_neighbours_Å": {"Ge8": "Ge5 2.44, Ge4 2.44, Ge20 2.45, Ge85 2.45", "H83": "Ge85 1.53", "Ge85": "H83 1.53, Cl86 2.17, Cl87 2.17, Ge8 2.45"}, "loewdin_charges_e": {"Ge8": -0.01, "H83": -0.04, "Ge85": 0.66, "mean of all atoms": 0.03}, "gap_eV": {"r²SCAN+rVV10": 2.11, "HSE06-D3(BJ)": 2.47}, "dipole_e_Å": -0.39}]}, "structures": {"about": "Positions in Å of the reacting groups and the atoms that hold them, with the vacuum along +z. The slab is periodic in its plane, so two bonded atoms may be printed a cell apart. The minima and saddles are r²SCAN+rVV10's.", "the path's start": "Ge4 1.98 4.25 15.19; Ge5 6.02 4.26 15.22; Ge8 4.00 5.61 15.11; Ge20 4.00 7.11 13.19; H83 3.93 6.54 16.41; Ge85 3.69 6.51 18.39; Cl86 5.77 5.79 18.64; Cl87 4.05 8.70 18.54", "the saddle": "Ge4 1.97 4.24 15.19; Ge5 6.06 4.20 15.21; Ge8 4.04 5.56 15.12; Ge20 4.01 7.11 13.22; H83 5.09 7.05 16.17; Ge85 4.20 6.50 17.51; Cl86 6.00 5.78 18.56; Cl87 3.95 8.54 18.33", "the path's end": "Ge4 1.98 4.25 15.21; Ge5 6.02 4.25 15.21; Ge8 4.00 5.62 15.19; Ge20 4.00 7.09 13.23; H83 4.00 8.33 17.46; Ge85 4.00 6.80 17.34; Cl86 5.73 6.15 18.47; Cl87 2.27 6.15 18.47"}, "run_times": ["relaxations with the learned potential PET-MAD and D3(BJ) (84 atoms): 24 s on 8 vCPUs (AMD EPYC).", "search for the step's paths with the learned potential PET-MAD and D3(BJ) (87 atoms): 851 s on 16 vCPUs (AMD EPYC).", "r²SCAN+rVV10 relaxation in our DFT code, with the learned potential PET-MAD choosing the steps, 4 runs (84 to 87 atoms): 85 to 207 s each on 16 vCPUs (AMD EPYC, Intel Xeon).", "r²SCAN+rVV10 single point in our DFT code, with a search for lower electronic states, 7 runs (84 to 87 atoms): 125 to 222 s each on 16 vCPUs (AMD EPYC, AMD EPYC 9755, Intel Xeon, Intel Xeon 6975P-C).", "r²SCAN+rVV10 relaxation of a molecule in our DFT code, with the learned potential PET-MAD choosing the steps (3 atoms): 22 s on 8 vCPUs (Intel Xeon).", "r²SCAN+rVV10 single point of a molecule in our DFT code, with a search for lower electronic states (3 atoms): 21 s on 8 vCPUs (AMD EPYC).", "r²SCAN+rVV10 search for saddles and their ends in our DFT code, with the learned potential PET-MAD choosing the steps (87 atoms): 1,334 s on 16 vCPUs (Intel Xeon).", "rev-vdW-DF2 single point of a molecule in our DFT code, with a search for lower electronic states (3 atoms): 19 s on 8 vCPUs (AMD EPYC).", "RPBE single point of a molecule in our DFT code, with a search for lower electronic states (3 atoms): 12 s on 8 vCPUs (AMD EPYC).", "HSE06-D3(BJ) single point of a molecule in our DFT code, with a search for lower electronic states (3 atoms): 21 s on 8 vCPUs (AMD EPYC).", "ωB97M-V single point of a molecule in our DFT code, with a search for lower electronic states (3 atoms): 47 s on 8 vCPUs (AMD EPYC).", "rev-vdW-DF2 single point in our DFT code, with a search for lower electronic states (84 atoms): 104 s on 16 vCPUs (AMD EPYC).", "RPBE single point in our DFT code, with a search for lower electronic states (84 atoms): 209 s on 16 vCPUs (Intel Xeon).", "HSE06-D3(BJ) single point in our DFT code, with a search for lower electronic states (84 atoms): 21 s on one H200.", "ωB97M-V single point in our DFT code, with a search for lower electronic states (84 atoms): 47 s on one H200.", "rev-vdW-DF2 single points on 3 structures in our DFT code, with a search for lower electronic states (87 atoms): 454 s on 16 vCPUs (Intel Xeon).", "RPBE single points on 3 structures in our DFT code, with a search for lower electronic states (87 atoms): 382 s on 16 vCPUs (Intel Xeon).", "HSE06-D3(BJ) single points on 3 structures in our DFT code, with a search for lower electronic states (87 atoms): 70 s on one H100.", "ωB97M-V single points on 3 structures in our DFT code, with a search for lower electronic states (87 atoms): 164 s on one H100.", "r²SCAN+rVV10 force constants by finite differences in our DFT code, 4 runs (84 to 87 atoms): 597 to 1,273 s each on 16 vCPUs (AMD EPYC, Intel Xeon, Intel Xeon 6975P-C).", "r²SCAN+rVV10 force constants by finite differences in our DFT code (3 atoms): 50 s on 8 vCPUs (AMD EPYC).", "single points of a molecule or a capped cluster in HSE06-D3(BJ), ωB97M-V, r²SCAN+rVV10, in a triple-zeta basis, in our DFT code, 5 runs (3 to 17 atoms): 7 to 54 s each on 8 vCPUs (AMD EPYC, Intel Xeon).", "CCSD(T) of a molecule or a capped cluster in a triple-zeta basis, with MP2 in a quadruple-zeta one, in our DFT code (14 atoms): 54 s on 16 vCPUs (AMD EPYC).", "CCSD(T) of a molecule or a capped cluster in a triple-zeta basis, with MP2 in a quadruple-zeta one, in our DFT code (3 atoms): 14 s on 8 vCPUs (AMD EPYC 9755).", "CCSD(T) of a molecule or a capped cluster in a triple-zeta basis, with MP2 in a quadruple-zeta one, in our DFT code, 3 runs (17 atoms): 84 to 153 s each on 32 vCPUs (AMD EPYC, Intel Xeon)."]}